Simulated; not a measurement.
{"formula": "RbPd2F5", "space_group": "Imma", "property": "lattice thermal conductivity", "of": {"temperature_K": 300}, "method": {"name": "the phonons' Boltzmann equation with three-phonon, four-phonon and isotope scattering but none by spins, and wave-like tunnelling between branches, on forces from r²SCAN", "program": "The DFT code, phono3py 4.13 and FourPhonon 1.3, with our own scripts for the force constants", "known_error": "In our test of r²SCAN near 300 K on 7 crystals with such strongly damped phonons, it was typically a factor of 1.4 from the measured value, and mostly too low. None of those was a metal or a magnet, or held hydrogen."}, "notes": ["The crystal is taken as perfectly ordered, and any mixing of its elements on one kind of site, as in a solid solution, would usually lower the conductivity, and greatly if their masses differ widely.", "The conductivity is a mean over directions, for the perfect lattice as it is at 0 K, whether or not that survives to this temperature.", "The force constants were fitted to the forces in 86 randomly displaced supercells, with Born charges found by perturbation theory with PBEsol+U, on the crystal as relaxed in that, with a U of 3.5 eV on Pd.", "The forces are those of the antiferromagnetic state that was calculated, at 0 K. Heat that the spins carry is left out, and so is their scattering of phonons. That scattering would lower the lattice's part, above all where the spins are disordered. In our test at 300 K, MnF₂, MnO and MnTe, and NiO and Fe₂O₃ with a U, came out at 0.7 to 1.4 times their measured conductivities, but Cr₂O₃ at 3.4 times.", "The strongest bonds set the cubic forces' share, which says little of a loosely held atom.", "The carriers' medians are weighted by the heat that each mode carries, and that of the free path needn't be the product of the other two. These medians follow whichever modes still carry the heat, so more scattering can raise them.", "Branches are counted from the lowest at each wavevector.", "The phonons' mesh has 490 wavevectors, and a listed mode's share of the heat is that of all its equivalent wavevectors together. The modes nearest Γ also stand for the longer waves that the mesh misses, so their shares, and those of the lowest frequencies, depend on the mesh. The four-phonon rates are sampled at random, so the lifetime and share of a mode that is scattered mostly that way can be far off.", "Tunnelling between branches is in the conductivity, and is left out of the shares of the heat and of the medians.", "An element's sites are numbered in the order in which the structure lists them.", "The heat capacity and the diffusivity too are the vibrations' alone.", "Wavevectors q are in the reciprocal axes of the conventional cell.", "The remaining notes are on the crystal's structure and ground state.", "r²SCAN can choose the wrong magnetic order, or give one to a crystal that really has none."], "caution": "Some of these results are doubtful; see the notes after them.", "values": {"conductivity_W_per_m_K": 1.1, "conductivity_by_axis_W_per_m_K": {"a": 0.72, "b": 1.4, "c": 1.1}, "isotopically_pure_conductivity_W_per_m_K": 1.1, "conductivity_in_100_nm_grains_W_per_m_K": 1.0, "conductivity_by_axis_within_one_100_nm_grain_W_per_m_K": {"a": 0.65, "b": 1.4, "c": 1.0}, "frequency_below_which_heat_is_carried_in_100_nm_grains_cm-1": {"50%": 67, "90%": 316}, "percent_of_heat_by_the_lowest_three_branches_in_100_nm_grains": 42, "lattice_thermal_diffusivity_mm2_per_s": 0.48, "isochoric_heat_capacity_MJ_per_m3_K": 2.24, "heat_carriers": {"median_free_path_nm": 2.0, "median_speed_km_per_s": 1.6, "median_lifetime_ps": 1.4, "percent_of_heat_capacity_that_carries_half_the_heat": 3.2}, "frequency_below_which_heat_is_carried_cm-1": {"50%": 56, "90%": 308}, "percent_of_heat_by_frequency_cm-1": {"0 to 50": 48, "50 to 100": 16, "100 to 150": 10, "150 to 200": 4, "200 to 250": 4, "250 to 300": 6, "300 to 350": 4, "350 to 400": 2, "400 to 450": 0, "over 450": 5}, "percent_of_heat_by_branch": {"1": 20, "2": 17, "3": 10, "4": 1, "5": 1, "6": 2, "7 to 48": 47}, "modes_that_carry_the_most_heat": [{"branch": 1, "at": "q = (1/7, 1/7, 0)", "equivalent_wavevectors": 4, "frequency_cm-1": 16, "speed_km_per_s": 2.0, "lifetime_ps": 21, "percent_of_heat": 2.6}, {"branch": 2, "at": "q = (1/7, 1/7, 1/5)", "equivalent_wavevectors": 8, "frequency_cm-1": 22, "speed_km_per_s": 1.9, "lifetime_ps": 11, "percent_of_heat": 2.0}, {"branch": 3, "at": "q = (1/7, 0, 0)", "equivalent_wavevectors": 2, "frequency_cm-1": 24, "speed_km_per_s": 3.1, "lifetime_ps": 10, "percent_of_heat": 1.9}, {"branch": 2, "at": "q = (0, 1/7, 0)", "equivalent_wavevectors": 2, "frequency_cm-1": 14, "speed_km_per_s": 2.2, "lifetime_ps": 26, "percent_of_heat": 1.8}, {"branch": 3, "at": "q = (0, 0, 1/5)", "equivalent_wavevectors": 2, "frequency_cm-1": 21, "speed_km_per_s": 3.2, "lifetime_ps": 12, "percent_of_heat": 1.8}, {"branch": 1, "at": "q = (0, 0, 1/5)", "equivalent_wavevectors": 2, "frequency_cm-1": 7, "speed_km_per_s": 1.0, "lifetime_ps": 110, "percent_of_heat": 1.7}, {"branch": 1, "at": "q = (1/7, 1/7, 1/5)", "equivalent_wavevectors": 8, "frequency_cm-1": 20, "speed_km_per_s": 1.8, "lifetime_ps": 10, "percent_of_heat": 1.7}, {"branch": 2, "at": "q = (1/7, 1/7, 0)", "equivalent_wavevectors": 4, "frequency_cm-1": 19, "speed_km_per_s": 1.9, "lifetime_ps": 15, "percent_of_heat": 1.5}], "heat_capacity_weighted_anharmonic_linewidth_percent_of_frequency": 7.7, "that_linewidth_without_four_phonon_scattering_percent": 4.1, "cubic_forces_at_classical_thermal_displacements_percent_of_harmonic": 23, "four_phonon_percent_of_heat_carrying_phonons_scattering": 30, "tunnelling_percent_of_conductivity": 30}, "structure": {"cell": {"a": 6.306, "b": 7.747, "c": 10.636}, "sites": [["Rb", "4e", 0, 0.25, 0.6007], ["Pd", "4a", 0, 0, 0], ["Pd", "4c", 0.25, 0.25, 0.25], ["F", "4e", 0, 0.25, 0.9098], ["F", "16j", 0.2341, 0.0705, 0.381]], "relaxed_in": "r²SCAN", "starting_structure": "a calculated one from the Materials Project"}, "ground_state": {"method": "r²SCAN", "program": "dft", "energy_above_hull_meV_per_atom": 4, "magnetic_order": "antiferromagnetic"}, "notes_on_the_results": {"notes": ["The conductivity would be 43% higher without four-phonon scattering, and 1% lower in the relaxation-time approximation.", "Our own correction for the longest sound waves, which phono3py's mesh samples poorly, gives 7% of the conductivity.", "The grains' walls are taken to scatter every phonon. The conductivity in grains includes 0.32 W/(m K) of tunnelling, which was calculated again with the walls' scattering added to the modes' widths. The values by axis within one grain include tunnelling.", "Tunnelling isn't calculated again for the mean values without four-phonon scattering and with one isotope of each element, but is held at 0.32 W/(m K).", "By the fitted force constants, the lowest optical mode at Γ is 47 cm⁻¹, moving the atoms mostly along c, with 77% of its kinetic energy on Rb and 17% on Pd (11% on Pd1); and the lowest mode of the waves that double the cell, at the zone-boundary point q = (0, 0, 1), is 24 cm⁻¹, with 47% of its kinetic energy on F (41% on F2), 31% on Pd (31% on Pd1) and 22% on Rb. Under 40 cm⁻¹ the fit can be off by tens of cm⁻¹, and can hide a weak instability. A mode can be low because its atoms are heavy, so these shares needn't show which atom is held most loosely.", "At 300 K its phonons are strongly damped. Heat then also shifts their frequencies, which is left out, and can change the value by a third or more.", "A separate calculation of its harmonic spectrum, by frozen waves, found no imaginary mode at its own wavevectors.", "The remaining notes are on the crystal's structure and ground state.", "Without a U, the gap in r²SCAN of a compound with moments on an open d shell can be several times too narrow."]}, "run_times": {"this_property": ["Drawing of randomly displaced supercells: 3 s on 4 vCPUs (AMD EPYC).", "r²SCAN single point, 90 runs (spin-polarised): from 17 s (48 atoms, 9 k-points) to 70 s (80 atoms, 12 k-points) on 16 vCPUs (AMD EPYC), summing to 55 min.", "PBEsol+U single point, 4 runs (16 atoms, spin-polarised): from 8 s (3×3×3 k-mesh, light settings) to 15 s (45 k-points) on 4 vCPUs (AMD EPYC), summing to 45 s.", "PBEsol+U single point (16 atoms, 144 k-points, spin-polarised): 12 s on 16 vCPUs (AMD EPYC).", "PBEsol+U search for the lowest filling of the orbitals, 2 runs (16 atoms, 16 k-points, spin-polarised, light settings): 8 to 9 s each on 4 vCPUs (AMD EPYC).", "PBEsol+U relaxation (16 atoms, 45 k-points, spin-polarised, 5 steps): 13 s on 16 vCPUs (AMD EPYC).", "PBEsol+U single point with band energies, 2 runs (16 atoms, 144 k-points, spin-polarised): 18 s (bands at 82 k-points) and 23 s (bands at 92 k-points) on 16 vCPUs (AMD EPYC).", "PBEsol+U DFPT permittivity and Born charges with their ground state (16 atoms, 72 k-points, further k-points of its own for the field's response, spin-polarised): 50 s on 16 vCPUs (AMD EPYC).", "phono3py and FourPhonon, phonon Boltzmann transport with three-phonon scattering and randomly sampled four-phonon processes, after a fit of force constants to given forces (16 atoms, 490 three-phonon q-points): 4.1 min on 16 vCPUs (AMD EPYC).", "Together these used 16 vCPU-hours."]}}